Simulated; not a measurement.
{"material": "amorphous SiO₂/largely crystalline HfO₂ with an oxide layer of Ba", "family": "dipole layers between amorphous silica and largely crystalline hafnia", "design": {"dopant": "Ba", "codopant": null, "share": 50}, "added_cations_1e14_per_cm2": {"Ba": 7.26}, "method": "Learned potentials made this structure. NEP89 quenched the two films, and PET-MAD relaxed them, and then, with every mass set to 25 u, melted the middle of the stack at 5000 K, held it at 3200 K for 4.5 ps, cooled it to 1400 K in 9 ps and then to 100 K, and relaxed it. r²SCAN at 500 eV (PAW, Γ point, dipole correction) then relaxed it for up to 12 steps, towards 0.12 eV/Å. Atoms tagged 0 stayed where the potentials put them, and those tagged 2 moved as one body. The undoped stacks' and crystalline oxides' values were calculated beforehand in the DFT code, with the same PAW files. A threshold shift is the vacuum step of a blank, which is the same stack with a layer of HfO₂, less this stack's.", "check_against_measurements": "This method missed its check: for six elements, differences between mean shifts were 0.32 V off, where 0.25 was allowed and predicting no change gives 0.44. That supports a large change's direction, and not its size. The other quantities are unchecked. No measured shift was compared for Ba.", "limits": "There is no silicon channel, gate metal or fixed charge, and the layer was put at the interface by hand. The potentials have no explicit long-range electrostatics. PET-MAD's energies favour large dipoles more than r²SCAN's do, so it probably exaggerates differences between layers. The slab's free faces can set its gap. The melt's height is fixed by an assumed volume for each oxide, which the added thickness mostly repeats.", "note": "This is one small glass. Its step scatters from glass to glass by 0.6 to 1.2 V, depending on the layer, so only the mean of many is a prediction. A state's shares are as the DFT code divides it among the atoms, and another division would give other shares.", "zero_of_the_shifts": "The blank only adds HfO₂ to HfO₂, which should shift nothing, yet its vacuum step lies 0.26 ± 0.05 V from that of the stack with no layer, for an unknown cause. So the zero of these shifts is unsure by about that much, and those from the blank were mostly more negative than the measured ones.", "threshold_shift_of_all_cells_V": {"mean": -1.329, "standard_error": 0.079, "cells": 126, "mean_from_the_stack_with_no_layer": -1.066}, "r2SCAN": {"vacuum_step_hafnia_less_silica_eV": 0.699, "slab_gap_eV": 3.276, "highest_filled_state_shares": {"O": 0.93, "Si": 0.0, "Hf": 0.03, "Ba": 0.04}, "lowest_empty_state_shares": {"O": 0.66, "Si": 0.17, "Hf": 0.01, "Ba": 0.16}, "threshold_shift_V": -2.54, "largest_force_left_eV_per_angstrom": 0.102, "dopants": {"Ba": {"effective_coordination_number": 4.94, "oxygen_bond_angstrom": 2.65, "share_of_its_oxygens_on_Si": 0.57, "share_of_its_oxygens_on_Hf": 0.5}}, "Si_O_Si_bridges": 42, "oxygens_on_one_Si": 12, "O_O_bonds": 0}, "structure_from_the_learned_potentials": {"cell_angstrom": [10.5, 10.5, 30.0], "elements": "O Si O Si O O Si Si O Si O Si O O O O Si O O O O Si Si O O O Si O O O O O Si O O O O Si O O O O Si O O Si Si Si O O O Si O O Si O O O O O O Si Si O O O O O Si Si Si Si O Hf O O Hf O O O Hf Hf O O O Hf O Hf O Hf O O Hf O O O O Hf O O O O O Hf Hf O O Hf Hf O O Hf Hf O Hf O O Hf O O O O O O O O Hf O Hf O Hf O O O O O O Hf O O O Hf Hf Hf Ba O Ba Ba O Ba O O Ba O O O O Ba Ba Ba", "tags": "0011100001111100010101111001100101010111011010111111001101100000000000111122222221121211112122221211111121212222222221211112222111221212111121111111111111111111", "positions_angstrom": [[10.264, 2.8, 5.521], [2.263, 7.018, 7.065], [3.482, 4.503, 12.876], [9.418, 8.37, 17.203], [4.706, 7.735, 10.199], [3.798, 2.827, 8.31], [10.419, 5.594, 7.561], [8.931, 3.667, 6.03], [3.517, 6.931, 6.062], [2.098, 4.714, 13.878], [7.307, 1.103, 10.085], [3.764, 2.481, 9.93], [5.062, 2.811, 10.735], [6.968, 9.153, 10.382], [2.628, 7.058, 8.646], [5.298, 7.05, 7.886], [6.586, 6.3, 8.478], [9.608, 10.115, 13.571], [7.691, 7.498, 8.543], [8.713, 6.495, 10.816], [1.378, 5.684, 6.882], [8.632, 0.822, 13.977], [5.719, 8.516, 11.178], [9.16, 2.839, 10.114], [9.983, 0.554, 10.553], [4.754, 1.205, 6.369], [3.985, 2.627, 6.706], [8.67, 10.131, 8.485], [2.353, 10.414, 12.713], [5.816, 10.239, 8.339], [1.142, 0.468, 6.151], [6.441, 7.385, 12.101], [9.658, 3.0, 8.591], [4.786, 9.687, 11.843], [2.437, 2.69, 6.157], [1.141, 4.64, 12.438], [10.167, 6.987, 8.337], [7.214, 6.036, 11.415], [2.531, 3.496, 10.483], [5.923, 8.086, 19.043], [7.506, 3.908, 5.243], [2.486, 8.836, 10.713], [7.169, 10.248, 9.207], [3.308, 9.922, 7.461], [0.291, 9.275, 17.281], [5.055, 7.336, 6.299], [10.098, 9.968, 9.333], [9.055, 7.348, 9.474], [6.442, 5.707, 9.99], [8.456, 1.692, 12.439], [9.854, 8.594, 10.162], [2.522, 4.714, 11.53], [1.452, 8.335, 6.557], [1.031, 9.946, 8.558], [3.132, 7.476, 10.092], [3.237, 0.934, 10.354], [5.306, 8.948, 6.075], [2.678, 6.226, 11.015], [7.306, 4.922, 12.51], [5.923, 6.235, 5.433], [10.247, 4.506, 8.743], [1.723, 9.815, 7.136], [6.281, 4.722, 6.005], [6.855, 5.044, 7.494], [4.933, 3.802, 6.077], [8.547, 2.899, 7.412], [9.44, 5.187, 6.34], [0.447, 2.175, 8.006], [0.943, 2.064, 6.436], [4.836, 10.209, 7.034], [3.23, 10.167, 11.412], [8.655, 1.504, 10.857], [0.774, 4.383, 17.276], [0.664, 9.337, 19.4], [0.617, 6.4, 24.693], [0.612, 8.841, 24.755], [9.366, 2.454, 24.332], [2.362, 6.449, 22.734], [4.112, 6.398, 24.692], [2.364, 1.201, 22.75], [2.362, 7.695, 24.324], [4.083, 4.021, 19.583], [0.69, 2.612, 20.879], [9.363, 9.174, 22.942], [7.141, 0.562, 14.532], [5.865, 2.453, 24.332], [4.154, 0.071, 20.945], [5.855, 1.405, 20.573], [7.688, 7.81, 20.846], [2.35, 6.746, 20.649], [5.86, 6.453, 22.734], [2.486, 2.829, 18.998], [0.616, 5.036, 23.216], [2.363, 3.919, 22.935], [7.614, 8.842, 24.757], [0.614, 3.598, 24.751], [9.32, 10.429, 19.271], [9.363, 7.697, 24.325], [7.735, 2.523, 20.382], [2.318, 8.112, 19.065], [5.992, 0.114, 18.978], [4.122, 9.017, 17.119], [4.109, 2.602, 21.01], [9.361, 6.561, 20.612], [4.114, 10.288, 23.233], [0.678, 0.067, 21.082], [9.366, 6.449, 22.738], [0.631, 4.053, 19.235], [7.615, 10.289, 23.235], [5.865, 3.924, 22.937], [7.615, 1.156, 24.71], [2.364, 2.451, 24.333], [0.614, 10.288, 23.233], [9.367, 3.919, 22.933], [7.617, 5.036, 23.214], [0.617, 1.154, 24.709], [4.112, 8.84, 24.753], [9.503, 1.493, 20.555], [4.115, 1.154, 24.708], [4.108, 7.833, 20.745], [4.112, 5.324, 21.147], [5.665, 2.825, 19.019], [0.627, 5.327, 21.041], [5.865, 9.178, 22.945], [7.617, 3.598, 24.747], [5.864, 1.205, 22.75], [5.863, 7.696, 24.324], [2.28, 0.147, 19.022], [7.572, 9.263, 19.457], [9.953, 2.402, 18.704], [4.113, 5.035, 23.216], [2.363, 9.174, 22.942], [7.536, 5.312, 21.062], [9.365, 1.2, 22.752], [7.993, 9.195, 17.209], [7.612, 6.401, 24.688], [5.692, 5.371, 19.106], [2.396, 1.446, 20.618], [0.528, 7.836, 20.796], [7.5, 0.048, 21.105], [4.113, 3.597, 24.749], [7.373, 4.172, 19.169], [4.144, 9.239, 19.095], [5.845, 6.736, 20.62], [5.899, 2.952, 12.961], [1.935, 6.184, 14.443], [0.511, 8.204, 13.0], [7.802, 1.435, 17.16], [1.838, 3.384, 14.701], [1.314, 1.739, 16.867], [9.367, 7.843, 18.814], [9.43, 1.9, 14.906], [5.998, 8.837, 15.64], [2.48, 5.398, 19.144], [9.292, 5.1, 19.209], [9.563, 7.26, 16.065], [7.634, 3.906, 17.251], [1.996, 6.782, 16.927], [9.368, 4.721, 15.708], [0.843, 1.894, 12.767]]}, "structure_after_r2SCAN": {"cell_angstrom": [10.5, 10.5, 30.0], "elements": "O Si O Si O O Si Si O Si O Si O O O O Si O O O O Si Si O O O Si O O O O O Si O O O O Si O O O O Si O O Si Si Si O O O Si O O Si O O O O O O Si Si O O O O O Si Si Si Si O Hf O O Hf O O O Hf Hf O O O Hf O Hf O Hf O O Hf O O O O Hf O O O O O Hf Hf O O Hf Hf O O Hf Hf O Hf O O Hf O O O O O O O O Hf O Hf O Hf O O O O O O Hf O O O Hf Hf Hf Ba O Ba Ba O Ba O O Ba O O O O Ba Ba Ba", "tags": "0011100001111100010101111001100101010111011010111111001101100000000000111122222221121211112122221211111121212222222221211112222111221212111121111111111111111111", "positions_angstrom": [[10.264, 2.8, 5.521], [2.263, 7.018, 7.065], [3.601, 4.66, 12.767], [9.731, 8.855, 16.962], [4.678, 7.702, 10.22], [3.798, 2.827, 8.31], [10.419, 5.594, 7.561], [8.931, 3.667, 6.03], [3.517, 6.931, 6.062], [2.267, 4.777, 13.848], [7.305, 1.092, 10.092], [3.788, 2.506, 9.938], [5.097, 2.823, 10.723], [6.946, 9.134, 10.362], [2.628, 7.058, 8.646], [5.298, 7.05, 7.886], [6.586, 6.3, 8.478], [9.582, 10.298, 13.585], [7.691, 7.498, 8.543], [8.706, 6.486, 10.801], [1.378, 5.684, 6.882], [8.662, 1.052, 13.966], [5.699, 8.506, 11.174], [9.14, 2.852, 10.089], [9.977, 0.574, 10.544], [4.754, 1.205, 6.369], [3.985, 2.627, 6.706], [8.666, 10.132, 8.484], [2.373, 10.453, 12.72], [5.816, 10.239, 8.339], [1.142, 0.468, 6.151], [6.442, 7.388, 12.087], [9.658, 3.0, 8.591], [4.779, 9.693, 11.818], [2.437, 2.69, 6.157], [1.221, 4.622, 12.468], [10.167, 6.987, 8.337], [7.21, 6.039, 11.408], [2.566, 3.542, 10.456], [6.145, 8.558, 18.765], [7.506, 3.908, 5.243], [2.485, 8.903, 10.672], [7.168, 10.246, 9.214], [3.308, 9.922, 7.461], [0.573, 9.796, 17.044], [5.055, 7.336, 6.299], [10.094, 9.975, 9.339], [9.057, 7.349, 9.48], [6.435, 5.71, 9.981], [8.447, 1.808, 12.403], [9.847, 8.6, 10.156], [2.544, 4.769, 11.492], [1.452, 8.335, 6.557], [1.031, 9.946, 8.558], [3.093, 7.515, 10.098], [3.248, 0.969, 10.354], [5.306, 8.948, 6.075], [2.547, 6.292, 10.991], [7.311, 4.931, 12.502], [5.923, 6.235, 5.433], [10.247, 4.506, 8.743], [1.723, 9.815, 7.136], [6.281, 4.722, 6.005], [6.855, 5.044, 7.494], [4.933, 3.802, 6.077], [8.547, 2.899, 7.412], [9.44, 5.187, 6.34], [0.447, 2.175, 8.006], [0.943, 2.064, 6.436], [4.836, 10.209, 7.034], [3.232, 10.2, 11.409], [8.648, 1.528, 10.852], [1.026, 4.849, 17.049], [0.875, 9.786, 19.226], [0.836, 6.898, 24.464], [0.83, 9.339, 24.526], [9.585, 2.951, 24.103], [2.581, 6.947, 22.505], [4.331, 6.896, 24.462], [2.582, 1.699, 22.521], [2.581, 8.193, 24.094], [4.302, 4.492, 19.366], [0.903, 3.106, 20.662], [9.582, 9.672, 22.712], [7.168, 0.882, 14.544], [6.084, 2.951, 24.103], [4.376, 0.562, 20.718], [6.067, 1.885, 20.359], [7.934, 8.284, 20.568], [2.571, 7.205, 20.438], [6.079, 6.951, 22.505], [2.708, 3.287, 18.788], [0.835, 5.534, 22.987], [2.582, 4.417, 22.706], [7.833, 9.34, 24.527], [0.833, 4.096, 24.522], [9.541, 10.88, 19.061], [9.582, 8.195, 24.096], [7.957, 2.988, 20.14], [2.514, 8.568, 18.886], [6.202, 0.581, 18.747], [4.225, 9.461, 16.953], [4.332, 3.096, 20.8], [9.602, 7.026, 20.381], [4.332, 10.786, 23.003], [0.893, 0.561, 20.855], [9.585, 6.947, 22.508], [0.86, 4.514, 18.998], [7.834, 10.787, 23.006], [6.084, 4.422, 22.708], [7.834, 1.654, 24.48], [2.583, 2.949, 24.104], [0.832, 10.786, 23.004], [9.586, 4.417, 22.704], [7.836, 5.534, 22.985], [0.836, 1.652, 24.48], [4.331, 9.338, 24.524], [9.733, 1.965, 20.342], [4.334, 1.652, 24.479], [4.343, 8.32, 20.516], [4.336, 5.82, 20.908], [5.881, 3.292, 18.793], [0.86, 5.809, 20.788], [6.084, 9.676, 22.716], [7.836, 4.096, 24.518], [6.083, 1.703, 22.521], [6.082, 8.194, 24.094], [2.51, 0.595, 18.844], [7.784, 9.751, 19.23], [10.183, 2.853, 18.477], [4.332, 5.533, 22.987], [2.582, 9.672, 22.713], [7.753, 5.798, 20.818], [9.584, 1.698, 22.522], [8.285, 9.633, 17.007], [7.831, 6.899, 24.458], [5.917, 5.847, 18.875], [2.615, 1.938, 20.415], [0.735, 8.321, 20.632], [7.701, 0.524, 20.868], [4.332, 4.094, 24.52], [7.594, 4.652, 18.967], [4.328, 9.718, 18.932], [6.074, 7.216, 20.384], [5.88, 2.982, 13.01], [2.031, 6.245, 14.384], [0.496, 8.349, 13.221], [7.941, 1.903, 17.043], [2.164, 3.404, 14.626], [1.534, 1.994, 16.757], [9.737, 8.266, 18.539], [9.53, 2.164, 14.784], [6.193, 9.07, 15.716], [2.713, 5.866, 18.912], [9.516, 5.559, 18.97], [9.919, 7.779, 15.771], [7.813, 4.4, 17.036], [2.252, 7.259, 16.741], [9.624, 5.11, 15.585], [0.875, 1.969, 12.784]]}, "run_times": ["melt and quench of 2 cells with the learned potential PET-MAD, 64 runs (160 atoms): 2,282 to 7,462 s each on 4 vCPUs (AMD EPYC, Intel Xeon).", "r²SCAN relaxation, 126 runs (160 atoms): 100 to 864 s each on 16 vCPUs (AMD EPYC, Intel Xeon).", "HSE06 single point, 4 runs (160 atoms): 441 to 710 s each on 16 vCPUs (AMD EPYC, Intel Xeon)."]}